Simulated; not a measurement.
{"formula": "CsSb", "space_group": "P2_12_12_1", "property": "relaxed structure and formation energy", "method": {"name": "r²SCAN+rVV10", "program": "dft", "known_error": "On compounds with a large volume per atom in our tests, it missed measured formation enthalpies by 0.06 eV per atom and volumes by 1.7% on average. Its competing phases and elements may have used one too. Put on one zero, their energies agreed within 0.13 meV per atom in nine of ten, but about one magnetic run in fifty ended in another state."}, "notes": ["A learned potential took the relaxation's first steps, and DFT finished it. No distortion of lower symmetry was looked for, except any that an order of spins or orbitals brings, so the crystal may be unstable against one.", "The values with spin–orbit coupling rest on a further run, with no atom moved. All the others leave it out.", "The hull is built from a list of measured and predicted phases of these elements, in the same method. Most of those were relaxed by a learned potential and then loosely by DFT, which in a few left the potential's cell as it was.", "A label such as Cs1 counts that element's sites, in the structure's order.", "The formation energy is relative to bcc Cs and rhombohedral Sb.", "Without spin–orbit coupling, a narrow gap in r²SCAN+rVV10 of a compound of Sb, Te, Hg or Tl can be too wide as well as too narrow."], "caution": "Some of these results are doubtful; see the notes after them.", "values": {"formation_energy_eV_per_atom": -0.621, "energy_above_hull_meV_per_atom": 0, "cohesive_energy_eV_per_atom": 2.41, "band_gap_eV": 0.81, "gap_is_direct": true, "least_direct_gap_eV": 0.81, "density_g_per_cm3": 4.57, "volume_Å3_per_atom": 46.26, "magnetic_order": "none", "formation_energy_with_spin_orbit_eV_per_atom": -0.624, "band_gap_with_spin_orbit_eV": 0.77, "least_direct_gap_with_spin_orbit_eV": 0.77, "dimensions_of_bonding": 3, "is_polar": false, "nearest_neighbours_Å": {"Sb–Sb": 2.86, "Cs–Sb": 3.78}, "neighbours": {"Cs1": "6 Sb at 3.78 to 4.05 Å and 2 Cs at 4.03 and 4.12 Å [1 more Sb at 4.38 Å]", "Cs2": "8 Sb (5 at 3.80 to 3.95 and 3 at 4.49 to 4.62 Å) and 4 Cs (1 at 4.03, 1 at 4.12 and 2 at 4.65 Å)", "Sb1": "2 Sb at 2.86 and 2.87 Å (118° apart) and 6 Cs at 3.78 to 3.98 Å [1 more Cs at 4.38 Å]", "Sb2": "2 Sb at 2.86 and 2.87 Å (110° apart) and 8 Cs at 3.80 to 4.62 Å [1 more Cs at 4.77 Å]"}, "lowest_mixture_of_other_formulas": [{"formula": "Cs5Sb4", "space_group": "C2/m", "share_of_atoms": 0.675, "formation_energy_eV_per_atom": -0.626, "structure_is_by_analogy": true}, {"formula": "Cs5Sb8", "space_group": "P2_1/c", "share_of_atoms": 0.325, "formation_energy_eV_per_atom": -0.5, "structure_is_from": "the Materials Project"}], "energy_above_that_mixture_meV_per_atom": -36}, "measured": ["Measured at an unlisted temperature: a = 7.345 Å, b = 7.575 Å and c = 13.273 Å (Zeitschrift für Naturforschung B 34, 1678, 1979; COD 7221397). The relaxed volume is 0.2% larger. In the measured cell, the relaxed fractional coordinates put every atom within 0.09 Å of its measured place.", "Measured: band gap 0.8 eV.", "Measured: density 4.58 g/cm³ (X-ray).", "Measured: volume 46.16 Å³/atom (diffraction)."], "structure": {"cell": {"a": 7.356, "b": 7.591, "c": 13.254}, "sites": [["Cs", "4a", 0.0921, 0.106, 0.4154], ["Cs", "4a", 0.1757, 0.3264, 0.7782], ["Sb", "4a", 0.091, 0.564, 0.528], ["Sb", "4a", 0.1783, 0.1744, 0.1159]], "relaxed_in": "r²SCAN+rVV10", "before_relaxation": {"source": "a measured one from the Crystallography Open Database", "space_group": "P2_12_12_1", "cell": {"a": 7.345, "b": 7.575, "c": 13.273}, "sites": [["Cs", "4a", 0.0917, 0.107, 0.4152], ["Cs", "4a", 0.175, 0.3362, 0.7816], ["Sb", "4a", 0.0896, 0.5651, 0.5304], ["Sb", "4a", 0.1768, 0.1742, 0.1142]]}}, "notes_on_the_results": {"notes": ["Another structure of this formula, a measured one (COD 1536713) in space group P2_1/c, lies 2 meV per atom below the crystal, which counts as a tie, and has nearly the same volume.", "No moments survive from a start with parallel spins.", "The band gap is direct, at Γ."]}, "run_times": {"relaxation_and_ground_state": ["r²SCAN+rVV10 single point, 2 runs (16 atoms, 18 k-points): 33 s (spin-polarised) and 33 s on 4 vCPUs (Intel Xeon 6975P-C).", "r²SCAN+rVV10 relaxation (16 atoms, 36 k-points, 7 steps): 2.2 min on 4 vCPUs (Intel Xeon 6975P-C).", "r²SCAN+rVV10 relaxation (16 atoms, 75 k-points, 2 steps): 20 s on 16 vCPUs (AMD EPYC).", "r²SCAN+rVV10 single point with band energies, 2 runs (16 atoms, 36 k-points): 24 s (bands at 4 k-points) and 79 s (bands at 66 k-points) on 4 vCPUs.", "r²SCAN+rVV10+SOC single point with band energies (16 atoms, 18 k-points, bands at 13 k-points): 39 s on 16 vCPUs (Intel Xeon).", "Together these used 36 vCPU-minutes."]}}